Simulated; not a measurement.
{"formula": "V5Fe4Co", "space_group": "P4/mmm", "property": "relaxed structure and formation energy", "method": {"name": "r²SCAN", "program": "dft", "known_error": "On magnetic metals in our tests, it missed measured formation enthalpies by 0.08 eV per atom and volumes by 2% on average. Its competing phases and elements may have used any of our builds. Put on one zero, their energies agreed within 0.13 meV per atom in nine of ten, but about one magnetic run in fifty ended in another state."}, "notes": ["A learned potential took the relaxation's first steps, and DFT finished it. No distortion of lower symmetry was looked for, except any that an order of spins or orbitals brings, so the crystal may be unstable against one.", "The hull is built from a list of measured and predicted phases of these elements, in the same method. Most of those were relaxed by a learned potential and then loosely by DFT, which in a few left the potential's cell as it was.", "In our tests the cohesive energies of 22 transition metals missed by 0.4 eV per atom on average, and a compound carries its elements' errors in proportion.", "The states at the Fermi level are averaged over about 0.1 eV.", "A label such as V1 counts that element's sites, in the structure's order.", "The formation energy is relative to bcc V, ferromagnetic bcc Fe and ferromagnetic fcc Co (lower in r²SCAN than its usual form).", "Our list of phases has no other structure of this formula, so none was compared.", "r²SCAN puts the magnetic metals Cr, Fe and Co too low in energy beside many of their compounds, so one that has been made can seem unstable, most of all where that element is among its competing phases. In our tests, the formation energies of CoSb, Co₂P, Zr₂Co, HfCo₂, FeGe, FeSi and Cr₃Si lay about 0.1 to 0.2 eV per atom above measured ones, but those of Pt's alloys with Cr or Fe (CrPt₃, FePt, FePt₃ and Fe₃Pt) lay about as far below.", "r²SCAN can give a metal moments that are too large, or that the real one lacks, and can choose the wrong order."], "values": {"formation_energy_eV_per_atom": -0.062, "energy_above_hull_meV_per_atom": 78, "cohesive_energy_eV_per_atom": 4.74, "band_gap_eV": 0.0, "states_at_fermi_level_per_eV_per_atom": 0.84, "unenhanced_sommerfeld_coefficient_mJ_per_K2_per_mol_of_atoms": 1.99, "density_g_per_cm3": 7.18, "volume_Å3_per_atom": 12.41, "magnetic_order": "ferrimagnetic", "kind_of_order_is_decided_in_this_method": true, "net_moment_μB_per_formula_unit": 0.65, "dimensions_of_bonding": 3, "is_polar": false, "nearest_neighbours_Å": {"V–Co": 2.51, "V–Fe": 2.51}, "neighbours": {"V1": "8 Fe at 2.54 Å and 6 V at 2.93 Å", "V2": "8 Fe (4 at 2.53 and 4 at 2.55 Å) and 6 V (1 at 2.89 and 5 at 2.93 Å)", "V3": "4 Fe at 2.51 Å, 4 Co at 2.51 Å and 6 V (1 at 2.84, 1 at 2.89 and 4 at 2.93 Å)", "Fe1": "8 V (4 at 2.53 and 4 at 2.54 Å) and 6 Fe (5 at 2.93 and 1 at 2.95 Å)", "Fe2": "8 V (4 at 2.51 and 4 at 2.55 Å), 1 Co at 2.83 Å and 5 Fe at 2.93 Å", "Co": "8 V at 2.51 Å, 2 Fe at 2.83 Å and 4 Co at 2.93 Å"}, "lowest_mixture_of_other_formulas": [{"formula": "VFe2", "space_group": "I4/mmm", "share_of_atoms": 0.6, "formation_energy_eV_per_atom": -0.127, "structure_is_by_analogy": true}, {"formula": "V3Co", "space_group": "Pm-3n", "share_of_atoms": 0.4, "formation_energy_eV_per_atom": -0.16, "structure_is_from": "the Materials Project"}], "energy_above_that_mixture_meV_per_atom": 78}, "structure": {"cell": {"a": 2.929, "c": 14.474}, "sites": [["V", "1a", 0, 0, 0], ["V", "2g", 0, 0, 0.2021], ["V", "2g", 0, 0, 0.4021], ["Fe", "2h", 0.5, 0.5, 0.102], ["Fe", "2h", 0.5, 0.5, 0.3047], ["Co", "1d", 0.5, 0.5, 0.5]], "relaxed_in": "r²SCAN", "before_relaxation": {"source": "a calculated one from the Alexandria database", "space_group": "P4/mmm", "cell": {"a": 2.876, "c": 14.43}, "sites": [["V", "1a", 0, 0, 0], ["V", "2g", 0, 0, 0.1995], ["V", "2g", 0, 0, 0.398], ["Fe", "2h", 0.5, 0.5, 0.0998], ["Fe", "2h", 0.5, 0.5, 0.2991], ["Co", "1d", 0.5, 0.5, 0.5]]}}, "run_times": {"relaxation_and_ground_state": ["The learned potential PET-OMat, first guess at the structure, which DFT may not use (10 atoms): 10 s on 4 vCPUs (AMD EPYC).", "r²SCAN single point, 5 runs (10 atoms, spin-polarised): from 27 s (72 k-points) to 1.8 min (400 k-points, light settings) on 4 vCPUs (AMD EPYC), summing to 5.5 min.", "r²SCAN relaxation, 4 runs (spin-polarised): from 17 s (10 atoms, 324 k-points, 6 steps) to 55 s (20 atoms, 162 k-points, 7 steps) on 16 vCPUs (AMD EPYC), summing to 2.0 min.", "r²SCAN single point, 102 runs (10 atoms, light settings): from 12 s (392 k-points) to 63 s (392 k-points, spin-polarised) on 4 vCPUs (AMD EPYC), summing to 62 min.", "r²SCAN single point, 9 runs (spin-polarised): from 14 s (10 atoms, 864 k-points) to 39 s (20 atoms, 392 k-points) on 16 vCPUs (AMD EPYC), summing to 3.1 min.", "r²SCAN single point with band energies (10 atoms, 864 k-points, bands at 198 k-points, spin-polarised): 24 s on 16 vCPUs (AMD EPYC).", "Together these used 5.9 vCPU-hours."]}}